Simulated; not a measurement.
{"formula": "Am4Zr3O12", "space_group": "P-1", "property": "magnetic ground state among collinear orders", "method": {"name": "r²SCAN", "program": "dft", "known_error": "On compounds of Ce, Yb and the actinides in our tests, it told rightly whether a magnet has a net moment or is an antiferromagnet in 29 of 41, and gave moments to 30 of 43 that have no magnetic order."}, "notes": ["The moments are spins alone, and a site's is that within a sphere whose radius is about 0.4 of its atom's shortest bond.", "A label such as Am1 counts that element's sites, in the structure's order.", "The values with spin–orbit coupling rest on a further run, with no atom moved and the spins started along c. All the others leave it out.", "Nearly all the compounds of Am from which the hull is built are copies of like elements' compounds, so a missing competing phase is likelier than usual.", "A partly filled 5f shell has several states in r²SCAN, and a calculation can end in one that is up to 0.1 eV per atom above the lowest, with another gap and another ranking of the magnetic orders. In our tests against measurement, r²SCAN bound trivalent americium too weakly, by about 0.8 eV for each Am atom, and tetravalent by 0.4. So it can make americium divalent where it really isn't.", "The moments on americium are the spins alone, without the orbital moment. In trivalent americium, the usual kind, the orbital moment cancels the spin, so americium may really have no moment.", "r²SCAN puts the filled 5f levels of americium too high and the empty ones too low, so the real gap may be much wider than r²SCAN's, as it was by 1.5 to 2 eV in our tests of three dioxides.", "With spin–orbit coupling a gap in r²SCAN is usually too narrow, so it needn't be nearer the real one than the gap without."], "caution": "Some of these results are doubtful; see the notes after them.", "values": {"magnetic_order": "antiferromagnetic", "kind_of_order_is_decided_in_this_method": true, "net_moment_μB_per_formula_unit": 0.0, "site_moments_μB": {"Am1": [5.34, -5.34], "Am2": [5.35, -5.35], "O5": [0.05, -0.05]}, "with_spin_orbit": {"sizes_of_spin_moments_μB": {"Am": 5.15}}, "without_it_on_the_same_k_points": {"sizes_of_spin_moments_μB": {"Am": 5.34}}, "list_of_orders": [{"order": "the ground state's order (spins opposed in none of the Am1–Am2 pairs at 3.67 Å, all at 3.74 Å and all of the Am1–Am1 pairs at 3.87 Å)", "energy_meV_per_magnetic_atom": -2.1}, {"order": "spins opposed in none of the Am1–Am2 pairs at 3.67 Å, half at 3.74 Å and all of the Am1–Am1 pairs at 3.87 Å", "energy_meV_per_magnetic_atom": -1.6}, {"order": "spins opposed in none of the Am1–Am2 pairs at 3.67 Å, all at 3.74 Å and none of the Am1–Am1 pairs at 3.87 Å", "energy_meV_per_magnetic_atom": -0.9}, {"order": "parallel spins", "energy_meV_per_magnetic_atom": 0}, {"order": "spins opposed in all of the Am1–Am2 pairs at 3.67 Å, none at 3.74 Å and all of the Am1–Am1 pairs at 3.87 Å", "energy_meV_per_magnetic_atom": 3.0}]}, "structure": {"cell": {"a": 6.458, "b": 6.509, "c": 6.681, "alpha": 99.35, "beta": 97.77, "gamma": 100.09}, "sites": [["Am", "2i", 0.2954, 0.1351, 0.6007], ["Am", "2i", 0.3879, 0.7017, 0.8679], ["Zr", "1a", 0, 0, 0], ["Zr", "2i", 0.1498, 0.5979, 0.3289], ["O", "2i", 0.0036, 0.6823, 0.8723], ["O", "2i", 0.0762, 0.8976, 0.293], ["O", "2i", 0.168, 0.4364, 0.5761], ["O", "2i", 0.3091, 0.0591, 0.9394], ["O", "2i", 0.3992, 0.8111, 0.5603], ["O", "2i", 0.4125, 0.5868, 0.1847]], "relaxed_in": "r²SCAN", "starting_structure": "a guess, made by putting other elements into another crystal's structure, with its cell estimated from like compounds, by learned potentials and a fit to DFT's volumes"}, "ground_state": {"method": "r²SCAN", "program": "dft", "energy_above_hull_meV_per_atom": 15}, "notes_on_the_results": {"notes": ["By their coarse meshes of k-points, the list's energies can be several meV off.", "Spins are parallel out to 3.70 Å, and opposed in all of the Am1–Am2 pairs at 3.74 Å and in none of the Am2–Am2 pairs at 3.77 Å. The spins form alternating (111) layers, 3.1 Å apart.", "This is the lowest state found from 35 collinear starts. The list's distances and energies, per Am, are from rougher runs with fewer k-points, on the structure relaxed from parallel spins. With the full k-points, and relaxed only where that promised a gain, this state lies 2.1 meV per Am below parallel spins. Relaxing this order promised next to no gain, so its structure is the one to which the parallel start relaxed. The list leaves out further states, from −0.8 up.", "The ground state's band edges weren't searched for again with spin–orbit coupling, so its gap with that may be too wide."]}}